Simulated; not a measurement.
{"formula": "CaInAlS4", "space_group": "Cmcm", "property": "spin–orbit splittings at the band edges", "method": {"name": "r²SCAN with spin–orbit coupling", "program": "dft", "known_error": "In our tests on 11 semiconductors with no atom heavier than tellurium, r²SCAN's split-off energies were typically 5% under the measured ones (in Carrier and Wei, arXiv:cond-mat/0403409), while its gaps are usually too narrow, and its spin splittings have had only one test against measurement (Sakano et al., arXiv:1205.3005)."}, "notes": ["The bands, and so the gap, were made self-consistent with spin–orbit coupling, with no atom moved.", "The crystal has an inversion, which with time reversal keeps every level twofold, so no band's spins are split.", "The remaining notes are on the crystal's structure and ground state.", "The gap in r²SCAN is typically 20 to 30% too narrow, by our tests."], "values": {"r²SCAN_gap_without_the_coupling_eV": 1.92, "r²SCAN_gap_with_the_coupling_eV": 1.92, "valence_top_at": "Γ", "conduction_bottom_at": "Γ", "valence_spin_splitting_meV": 0, "valence_spin_splitting_coefficient_α_eV_Å": 0, "conduction_spin_splitting_meV": 0, "conduction_spin_splitting_coefficient_α_eV_Å": 0}, "structure": {"cell": {"a": 7.555, "b": 11.586, "c": 7.733}, "sites": [["Ca", "4a", 0, 0, 0], ["In", "4c", 0, 0.3543, 0.25], ["Al", "4c", 0, 0.6413, 0.25], ["S", "8f", 0, 0.242, 0.5186], ["S", "8g", 0.2287, 0.5123, 0.25]], "relaxed_in": "r²SCAN", "starting_structure": "a calculated one from the Alexandria database"}, "ground_state": {"method": "r²SCAN", "program": "dft", "energy_above_hull_meV_per_atom": 35, "magnetic_order": "none"}, "notes_on_the_results": {"notes": ["Without the coupling, neither edge is a threefold level that lies clear of the other bands, so no split-off energy is given."]}, "run_times": {"this_property": ["r²SCAN+SOC single point with band energies (14 atoms, 36 k-points, with a search for the band edges over many further k-points): 19 s on 16 vCPUs (AMD EPYC)."]}}